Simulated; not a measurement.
{"formula": "BeMnPaO5", "space_group": "C2/c", "property": "relaxed structure and formation energy", "method": {"name": "r²SCAN+U (U = 1.7 eV on Mn)", "program": "dft", "known_error": "On oxides and halides with a U in our tests, it missed measured formation enthalpies by 0.03 eV per atom and volumes by 1% on average."}, "notes": ["The values with spin–orbit coupling rest on a further run, with no atom moved and the spins started along c. All the others leave it out. With Pa to Cm we haven't tested the coupling's effect on the formation energy against measurement, and it can differ much between functionals and between programs.", "The hull is built from a list of measured and predicted phases of these elements, in the same method. Most of those were relaxed by a learned potential and then loosely by DFT, which in a few left the potential's cell as it was.", "The energies of the metals with a U, and of O₂, F₂ and Cl₂, each have a shift that is fitted to measured formation enthalpies.", "A label such as O1 counts that element's sites, in the structure's order.", "The formation energy is relative to hcp Be, Mn's fitted energy, tetragonal Pa and O₂'s fitted energy.", "Our list of phases has no other structure of this formula, so none was compared.", "Few compounds of Pa have been made, so a missing competing phase is likelier than usual.", "Protactinium has no stable isotope, so this crystal is radioactive.", "In our tests on oxides, the gap in r²SCAN with a U missed measured ones by 0.5 eV on average, and was about as often too wide as too narrow.", "r²SCAN+U can choose the wrong magnetic order, or give one to a crystal that really has none."], "caution": "Some of these results are doubtful; see the notes after them.", "structure": {"cell": {"a": 6.473, "b": 8.648, "c": 6.391, "beta": 99.28}, "sites": [["Be", "4e", 0, 0.2738, 0.25], ["Mn", "4a", 0, 0, 0], ["Pa", "4e", 0, 0.619, 0.25], ["O", "4e", 0, 0.8795, 0.25], ["O", "8f", 0.1602, 0.1566, 0.1563], ["O", "8f", 0.1055, 0.3918, 0.4352]], "relaxed_in": "r²SCAN+U (U = 1.7 eV on Mn)", "before_relaxation": {"source": "a calculated one from the Alexandria database", "space_group": "C2/c", "cell": {"a": 6.258, "b": 8.598, "c": 6.708, "beta": 111.48}, "sites": [["Be", "4e", 0, 0.3137, 0.25], ["Mn", "4a", 0, 0, 0], ["Pa", "4e", 0, 0.6511, 0.25], ["O", "4e", 0, 0.903, 0.25], ["O", "8f", 0.1251, 0.2071, 0.1271], ["O", "8f", 0.1664, 0.4382, 0.4333]]}}, "values": {"formation_energy_eV_per_atom": -3.05, "energy_above_hull_meV_per_atom": 75, "band_gap_eV": 2.36, "gap_is_direct": true, "least_direct_gap_eV": 2.36, "density_g_per_cm3": 7.06, "volume_Å3_per_atom": 11.03, "magnetic_order": "ferromagnetic", "kind_of_order_is_decided_in_this_method": false, "net_moment_μB_per_formula_unit": 4.0, "formation_energy_with_spin_orbit_eV_per_atom": -3.064, "band_gap_with_spin_orbit_eV": 2.36, "dimensions_of_bonding": 3, "is_polar": false, "nearest_neighbours_Å": {"Be–O": 1.63, "Mn–O": 1.89, "Pa–O": 2.21}, "neighbours": {"Be": "4 O at 1.63 Å [BeO₄ tetrahedron, angles 102 to 116°]", "Mn": "6 O (2 at 1.89, 2 at 1.91 and 2 at 2.69 Å) [MnO₄ square; 2 more O at 2.91 Å]", "Pa": "7 O at 2.21 to 2.34 Å", "O1": "2 Mn at 1.91 Å (114° apart) and 1 Pa at 2.25 Å", "O2": "1 Be at 1.63 Å, 1 Mn at 1.89 Å and 1 Pa at 2.21 Å", "O3": "1 Be at 1.63 Å, 2 Pa at 2.23 and 2.34 Å and 1 Mn at 2.69 Å"}, "shortest_distances_of_other_pairs_Å": {"Be–Mn": 2.86, "Be–Pa": 2.99, "Mn–Mn": 3.2, "Mn–Pa": 3.52, "Pa–Pa": 3.8}, "lowest_mixture_of_other_formulas": [{"formula": "MnPaO4", "space_group": "P2/c", "share_of_atoms": 0.75, "formation_energy_eV_per_atom": -3.149, "structure_is_by_analogy": true}, {"formula": "BeO", "space_group": "P6_3mc", "share_of_atoms": 0.25, "formation_energy_eV_per_atom": -3.052, "structure_is_from": "the Materials Project"}], "energy_above_that_mixture_meV_per_atom": 75}, "notes_on_the_results": {"notes": ["DFT reaches this structure both by itself and after a learned potential has taken the relaxation's first steps. No distortion of lower symmetry was looked for, except any that an order of spins or orbitals brings, so the crystal may be unstable against one.", "Another state ties with parallel spins, which are shown by convention.", "The crystal's relaxation moved far from the starting structure.", "Through its 4 O, Be shares an edge with 1 Pa, and corners with 4 Mn and 4 Pa. Through its 6 O, Mn shares edges with 2 Pa, and corners with 4 Be, 2 Mn (Mn–O–Mn 114°) and 4 Pa. Through its 7 O, Pa shares edges with 1 Be, 2 Mn and 2 Pa, and corners with 4 Be and 4 Mn.", "The magnetic order is undecided, since the lowest states are too close to rank with confidence.", "The gap depends on the order: in r²SCAN+U and on the same k-points, another state, with opposed spins and no net moment, has a gap that is 0.17 eV wider.", "Occupations of the d shells' natural orbitals, out of 1 for each spin, with U = 1.7 eV on Mn: Mn, majority 1.00, 0.99 × 2, 0.97, 0.48 and minority 0.27, 0.10, 0.09, 0.07, 0.06.", "The electrons with a U may settle in several states, and this is the lowest that a search found in this cell.", "The band gap is direct, at Γ. Both edges of the gap belong to the majority spin."]}, "run_times": {"relaxation_and_ground_state": ["The learned potential PET-OMat, first guess at the structure, which DFT may not use (16 atoms): 8 s on 4 vCPUs (AMD EPYC).", "r²SCAN+U single point, 16 runs (spin-polarised): from 17 s (16 atoms, 30 k-points, light settings) to 1.7 min (32 atoms, 21 k-points, light settings) on 4 vCPUs (Intel Xeon), summing to 10 min.", "r²SCAN+U single point, 11 runs (spin-polarised): from 7 s (16 atoms, 120 k-points, light settings) to 53 s (32 atoms, 64 k-points, light settings) on 16 vCPUs, summing to 4.0 min.", "r²SCAN+U search for the lowest filling of the orbitals, 3 runs (16 atoms, 18 k-points, spin-polarised, light settings): 10 to 17 s each on 4 vCPUs (Intel Xeon), summing to 41 s.", "r²SCAN+U relaxation, 3 runs (16 atoms, spin-polarised): from 27 s (60 k-points, 2 steps) to 65 s (63 k-points, 17 steps) on 16 vCPUs, summing to 2.5 min.", "r²SCAN+U single point with band energies, 2 runs (16 atoms, 216 k-points, spin-polarised): 16 s (bands at 5 k-points) and 44 s (bands at 111 k-points) on 16 vCPUs.", "r²SCAN+U single point with band energies (16 atoms, 32 k-points, bands at 14 k-points, spin-polarised): 28 s on 4 vCPUs (Intel Xeon).", "r²SCAN+U+SOC single point with band energies (16 atoms, 32 k-points, bands at 14 k-points): 76 s on 16 vCPUs (Intel Xeon).", "Together these used 3.1 vCPU-hours."]}}